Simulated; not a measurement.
{"formula": "SrRuO3", "space_group": "P6_3mc", "property": "effective masses", "method": {"name": "r²SCAN without spin–orbit coupling or phonons, as the bare bands' conductivity masses, averaged over each edge's carriers at 300 K", "program": "The DFT code and BoltzTraP2 26.3.1", "known_error": "We have no test on magnets, whose masses depend strongly on the functional."}, "notes": ["A carrier's mass is the harmonic mean over directions.", "The distance to the next band is the least at one k-point, among the states within 0.1 eV of the edge.", "The moments are held in their order, which a real crystal may have lost at 300 K. Another order, even of nearly the same energy, can halve or double a heavy mass.", "The remaining notes are on the crystal's structure and ground state.", "r²SCAN can choose the wrong magnetic order, or give one to a crystal that really has none."], "caution": "Some of these results are doubtful; see the notes after them.", "structure": {"cell": {"a": 5.564, "c": 5.112}, "sites": [["Sr", "2b", "1/3", "2/3", 0], ["Ru", "2a", 0, 0, 0.1319], ["O", "6c", 0.1584, 0.8416, 0.3783]], "relaxed_in": "r²SCAN", "starting_structure": "a calculated one from the Alexandria database"}, "values": {"electron_mass_mₑ": 2.6, "electron_masses_by_direction_mₑ": {"in the ab plane": 4.0, "along c": 1.6}, "electron_density_of_states_mass_mₑ": 2.6, "effective_density_of_conduction_states_at_300_K_per_cm3": 1e+20, "distance_to_the_next_conduction_band_of_its_spin_eV": 0.03, "hole_mass_mₑ": 2.2, "hole_masses_by_direction_mₑ": {"in the ab plane": 4.2, "along c": 1.2}, "hole_density_of_states_mass_mₑ": 4.8, "effective_density_of_valence_states_at_300_K_per_cm3": 2.6e+20, "distance_to_the_next_valence_band_of_its_spin_eV": 0.13}, "ground_state": {"method": "r²SCAN", "program": "dft", "energy_above_hull_meV_per_atom": 95, "magnetic_order": "antiferromagnetic"}, "notes_on_the_results": {"notes": ["The gap of these bands, 0.18 eV, is well under HSE06's, 1.30, but HSE06 can overstate the gaps of such compounds, so either may be the nearer.", "The real crystal may be a metal, without these band edges.", "The magnetic cell is twice as large as the crystal's primitive cell. That folds the bands, so the next band can be the same one, brought from another wavevector.", "The remaining notes are on the crystal's structure and ground state.", "The crystal lies 95 meV per atom above another structure of this formula, one from the Materials Project in space group Pnma.", "In its magnetic order, a distortion shifts atoms by up to 0.07 Å, which is averaged out in the structure that is given.", "Without a U, the gap in r²SCAN of a compound with moments on an open d shell can be several times too narrow.", "The ground state leaves out spin–orbit coupling, which is strong on Ru, and can change or remove the moments, and with them the order and any gap."]}, "run_times": {"this_property": ["r²SCAN single point with band energies, 5 runs (20 atoms, 500 k-points, spin-polarised): from 29 s (bands at 31 k-points) to 1.9 min (bands at 320 k-points) on 16 vCPUs (AMD EPYC), summing to 5.5 min.", "BoltzTraP2, band interpolation and Boltzmann transport (20 atoms, 12 bands, 414 irreducible k-points): 7 s on 4 vCPUs (Intel Xeon).", "Together these used 88 vCPU-minutes."]}}